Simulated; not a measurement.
{"formula": "Sr2ZnSn2OS6", "space_group": "P-42_1m", "property": "the gap and the moments in a hybrid functional", "method": {"name": "a hybrid functional, starting from the crystal as relaxed in r²SCAN", "program": "dft", "settings": {"hybrid": "r2SCAN0"}, "run_in": "r²SCAN0", "as_run": ["The DFT code calculated the crystal as relaxed in r²SCAN, with no atom moved, in r²SCAN0, which has 25% exact exchange at every range, with the rest of exchange and correlation from r²SCAN."], "in_general": "Bands and any moments are made self-consistent in the hybrid from the ground state's magnetic order, with atoms held and without spin–orbit coupling. The less a crystal screens, the more exact exchange it needs. In our tests against 125 nonmagnetic solids' measured gaps, HSE06 was mostly nearer where PBE0 gave under 5 eV, which averaged 0.5 too wide. PBE0 was nearer above. Beyond 6.5 eV both fell short. The DFT code gives the levels and the moments, and our own scripts find the band edges among them."}, "notes": ["The DFT code calculated the crystal as relaxed in r²SCAN, with no atom moved, in r²SCAN0, which has 25% exact exchange at every range, with the rest of exchange and correlation from r²SCAN."], "structure": {"cell": {"a": 9.702, "c": 6.367}, "sites": [["Sr", "4e", 0.1569, 0.6569, 0.4906], ["Zn", "2a", 0, 0, 0], ["Sn", "4e", 0.3669, 0.8669, 0.931], ["O", "2c", 0, 0.5, 0.2094], ["S", "4e", 0.3662, 0.8662, 0.2978], ["S", "8f", 0.0631, 0.1635, 0.2489]], "relaxed_in": "r²SCAN", "starting_structure": "a measured one from the Crystallography Open Database"}, "values": {"band_gap_by_r²SCAN0_in_eV": 4.09}, "notes_on_the_results": {"notes": ["Band gap (r²SCAN0): 4.09 eV, indirect, from M to Γ. The least direct gap is 4.13 eV, at Γ. r²SCAN's own gap is 2.47 eV, and its least direct gap is 2.51 eV."]}, "run_times": {"this_calculation": ["r²SCAN0 single point (24 atoms, 16 k-points): 24 s on 32 vCPUs (AMD EPYC)."]}}